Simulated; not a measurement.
{"material": "amorphous LaPO₄ on GaN", "family": "amorphous insulators on GaN and silicon carbide", "design": {"channel": "GaN", "host": "P", "guest": "La", "share": 0.5, "nitrogen": 0}, "what": "one periodic stack of amorphous LaPO₄ and GaN(0001), with two interfaces", "formula": "Ga120La18H18N120O81P18", "method": "Quenched from the melt with the learned potential PET-MAD, and partly relaxed in r²SCAN with the channel's inner planes held. The barriers use this stack's line-up, HSE06 edges for the channel, and dielectric-dependent PBE0 edges for the vibrating glass. The channel is two mirrored halves, whose backs are capped with hydrogen and face each other across a gap.", "check_against_measurements": {"summary": "Barriers for holes were compared with 18 photoemission values from three groups, mostly of simple oxides on GaN. A change of insulator within one group's values was 0.63 eV off, against 1.03 eV for predicting no change, but among the metal oxides alone it was hardly better than predicting no change. Barriers for electrons failed the same check (1.6 eV off, no better than no change), and oxynitrides, the interface's own dipole and the other properties are unchecked.", "properties": {"barrier for holes": {"bar": "missed, with an error in a change of 0.63 eV, where 0.5 was allowed and predicting no change gives 1.03", "least_change_taken_as_resolved": "0.65 eV"}}, "failed": {"barrier for electrons": "an error in a change of 1.63 eV, against a bar of 0.50 and 1.60 for predicting no change"}}, "known_limit": "Against 12 measured cases on GaN and SiC, ten of this method's conduction edges were within about 0.8 eV, as often high as low. MgO's was about 3 eV too low, and that of an oxide of Al and Ti 1.5 eV too high. So a change in the barrier for electrons between insulators was no better than predicting none.", "caveats": ["By our own rule, a cell is partly crystallised if its cations' strongest Bragg peak is over half a perfect crystal's. Glassy ones have 0.15 to 0.4 of it, and some lie between.", "The hybrid's gaps of these glasses can miss those of real films by about 2 eV either way. Silica's is 9.9 eV against a measured 8.9 (Afanas'ev and Stesmans, 2000), and MgO's barriers on GaN are 2.3 eV for holes and 0.1 for electrons, against a measured 1.2 and 2.8 (Supardan and colleagues, 2019)."], "against_photoemission": "This very pair wasn't compared. In the check's La₂O₃ on GaN, the barrier for holes is 0.97 eV below one group's measured value. This design may miss by another amount.", "quench_ps": 13.8, "partly_crystallised": false, "strongest_bragg_peak_of_the_cations": 0.29, "barriers_ev": {"electrons": 3.421, "holes": 0.921}, "r2scan_gap_at_one_k_point_ev": 2.325, "largest_force_left_ev_angstrom": 0.904, "structure_from_learned_potential": {"lattice_angstrom": [[9.567, 5.524, 0.0], [-9.567, 5.524, 0.0], [0.0, 0.0, 47.28]], "sites_fractional": [["Ga", 0.0047, 0.4979, 0.5914], ["Ga", 0.1688, 0.8396, 0.5948], ["Ga", 0.9937, 0.9994, 0.5961], ["Ga", 0.1655, 0.33, 0.5919], ["Ga", 0.332, 0.6732, 0.5967], ["Ga", 0.3355, 0.1639, 0.5935], ["Ga", 0.5017, 0.5006, 0.5845], ["Ga", 0.6613, 0.8308, 0.5941], ["Ga", 0.5061, 0.0057, 0.5959], ["Ga", 0.6763, 0.3422, 0.5919], ["Ga", 0.8384, 0.6705, 0.5914], ["Ga", 0.8349, 0.1692, 0.5916], ["N", 0.1673, 0.6698, 0.5806], ["N", 0.3382, 0.0004, 0.58], ["N", 0.167, 0.164, 0.5806], ["N", 0.3337, 0.5026, 0.5812], ["N", 0.4972, 0.8346, 0.5807], ["N", 0.5035, 0.3338, 0.5795], ["N", 0.669, 0.6681, 0.5788], ["N", 0.8284, 0.9981, 0.5803], ["N", 0.6707, 0.1736, 0.5796], ["N", 0.8414, 0.5051, 0.5788], ["N", 0.0017, 0.839, 0.5801], ["N", 0.0026, 0.3325, 0.5778], ["Ga", 0.1673, 0.6681, 0.5391], ["Ga", 0.3343, 0.9992, 0.539], ["Ga", 0.1661, 0.1651, 0.539], ["Ga", 0.3309, 0.501, 0.538], ["Ga", 0.4992, 0.8339, 0.5394], ["Ga", 0.5, 0.3307, 0.5373], ["Ga", 0.6692, 0.6695, 0.5372], ["Ga", 0.8332, 0.9996, 0.5389], ["Ga", 0.6665, 0.1664, 0.5384], ["Ga", 0.8347, 0.5006, 0.5377], ["Ga", 0.0016, 0.8354, 0.5389], ["Ga", 0.9997, 0.3329, 0.5373], ["N", 0.0, 0.5, 0.525], ["N", 0.1667, 0.8333, 0.525], ["N", 0.0, 0.0, 0.525], ["N", 0.1667, 0.3333, 0.525], ["N", 0.3333, 0.6667, 0.525], ["N", 0.3333, 0.1667, 0.525], ["N", 0.5, 0.5, 0.525], ["N", 0.6667, 0.8333, 0.525], ["N", 0.5, 0.0, 0.525], ["N", 0.6667, 0.3333, 0.525], ["N", 0.8333, 0.6667, 0.525], ["N", 0.8333, 0.1667, 0.525], ["Ga", 0.0, 0.5, 0.4836], ["Ga", 0.1667, 0.8333, 0.4836], ["Ga", 0.0, 0.0, 0.4836], ["Ga", 0.1667, 0.3333, 0.4836], ["Ga", 0.3333, 0.6667, 0.4836], ["Ga", 0.3333, 0.1667, 0.4836], ["Ga", 0.5, 0.5, 0.4836], ["Ga", 0.6667, 0.8333, 0.4836], ["Ga", 0.5, 0.0, 0.4836], ["Ga", 0.6667, 0.3333, 0.4836], ["Ga", 0.8333, 0.6667, 0.4836], ["Ga", 0.8333, 0.1667, 0.4836], ["N", 0.1667, 0.6667, 0.47], ["N", 0.3333, 1.0, 0.47], ["N", 0.1667, 0.1667, 0.47], ["N", 0.3333, 0.5, 0.47], ["N", 0.5, 0.8333, 0.47], ["N", 0.5, 0.3333, 0.47], ["N", 0.6667, 0.6667, 0.47], ["N", 0.8333, 1.0, 0.47], ["N", 0.6667, 0.1667, 0.47], ["N", 0.8333, 0.5, 0.47], ["N", 0.0, 0.8333, 0.47], ["N", 1.0, 0.3333, 0.47], ["Ga", 0.1667, 0.6667, 0.4286], ["Ga", 0.3333, 1.0, 0.4286], ["Ga", 0.1667, 0.1667, 0.4286], ["Ga", 0.3333, 0.5, 0.4286], ["Ga", 0.5, 0.8333, 0.4286], ["Ga", 0.5, 0.3333, 0.4286], ["Ga", 0.6667, 0.6667, 0.4286], ["Ga", 0.8333, 1.0, 0.4286], ["Ga", 0.6667, 0.1667, 0.4286], ["Ga", 0.8333, 0.5, 0.4286], ["Ga", 0.0, 0.8333, 0.4286], ["Ga", 1.0, 0.3333, 0.4286], ["N", 0.0, 0.5, 0.4151], ["N", 0.1667, 0.8333, 0.4151], ["N", 0.0, 0.0, 0.4151], ["N", 0.1667, 0.3333, 0.4151], ["N", 0.3333, 0.6667, 0.4151], ["N", 0.3333, 0.1667, 0.4151], ["N", 0.5, 0.5, 0.4151], ["N", 0.6667, 0.8333, 0.4151], ["N", 0.5, 0.0, 0.4151], ["N", 0.6667, 0.3333, 0.4151], ["N", 0.8333, 0.6667, 0.4151], ["N", 0.8333, 0.1667, 0.4151], ["Ga", 0.0, 0.5, 0.3737], ["Ga", 0.1667, 0.8333, 0.3737], ["Ga", 0.0, 0.0, 0.3737], ["Ga", 0.1667, 0.3333, 0.3737], ["Ga", 0.3333, 0.6667, 0.3737], ["Ga", 0.3333, 0.1667, 0.3737], ["Ga", 0.5, 0.5, 0.3737], ["Ga", 0.6667, 0.8333, 0.3737], ["Ga", 0.5, 0.0, 0.3737], ["Ga", 0.6667, 0.3333, 0.3737], ["Ga", 0.8333, 0.6667, 0.3737], ["Ga", 0.8333, 0.1667, 0.3737], ["N", 0.1667, 0.6667, 0.3602], ["N", 0.3333, 1.0, 0.3602], ["N", 0.1667, 0.1667, 0.3602], ["N", 0.3333, 0.5, 0.3602], ["N", 0.5, 0.8333, 0.3602], ["N", 0.5, 0.3333, 0.3602], ["N", 0.6667, 0.6667, 0.3602], ["N", 0.8333, 1.0, 0.3602], ["N", 0.6667, 0.1667, 0.3602], ["N", 0.8333, 0.5, 0.3602], ["N", 0.0, 0.8333, 0.3602], ["N", 1.0, 0.3333, 0.3602], ["H", 0.3333, 1.0, 0.3386], ["H", 0.1667, 0.1667, 0.3386], ["H", 0.3333, 0.5, 0.3386], ["H", 0.5, 0.8333, 0.3386], ["H", 0.6667, 0.6667, 0.3386], ["H", 0.6667, 0.1667, 0.3386], ["H", 0.8333, 0.5, 0.3386], ["H", 0.0, 0.8333, 0.3386], ["H", 1.0, 0.3333, 0.3386], ["Ga", 0.9991, 0.4993, 0.007], ["Ga", 0.1686, 0.8415, 0.0017], ["Ga", 0.9999, 0.0027, 0.001], ["Ga", 0.1657, 0.3351, 0.0017], ["Ga", 0.3374, 0.6662, 0.9985], ["Ga", 0.3335, 0.1682, 0.0031], ["Ga", 0.5039, 0.5022, 0.0011], ["Ga", 0.6678, 0.8342, 0.994], ["Ga", 0.4973, 0.9956, 0.9992], ["Ga", 0.6641, 0.331, 0.0003], ["Ga", 0.8314, 0.6665, 0.0012], ["Ga", 0.8308, 0.166, 0.9989], ["N", 0.1689, 0.6697, 0.0114], ["N", 0.3349, 0.0017, 0.0152], ["N", 0.1647, 0.1693, 0.0146], ["N", 0.3353, 0.5007, 0.0132], ["N", 0.5023, 0.8292, 0.0123], ["N", 0.5004, 0.3344, 0.0144], ["N", 0.6678, 0.6718, 0.0133], ["N", 0.8311, 0.9981, 0.0122], ["N", 0.6635, 0.165, 0.0127], ["N", 0.8323, 0.4986, 0.0144], ["N", 0.9977, 0.8333, 0.0137], ["N", 0.9979, 0.3327, 0.0147], ["Ga", 0.1693, 0.6688, 0.0554], ["Ga", 0.3348, 0.0006, 0.0557], ["Ga", 0.1661, 0.1667, 0.0557], ["Ga", 0.3343, 0.5005, 0.0549], ["Ga", 0.5018, 0.8329, 0.0539], ["Ga", 0.5003, 0.3338, 0.0555], ["Ga", 0.6667, 0.669, 0.0545], ["Ga", 0.8317, 0.9984, 0.054], ["Ga", 0.666, 0.166, 0.0544], ["Ga", 0.8315, 0.4996, 0.056], ["Ga", 0.9993, 0.8335, 0.0552], ["Ga", 0.9991, 0.331, 0.0561], ["N", 0.0, 0.5, 0.0685], ["N", 0.1667, 0.8333, 0.0685], ["N", 0.0, 0.0, 0.0685], ["N", 0.1667, 0.3333, 0.0685], ["N", 0.3333, 0.6667, 0.0685], ["N", 0.3333, 0.1667, 0.0685], ["N", 0.5, 0.5, 0.0685], ["N", 0.6667, 0.8333, 0.0685], ["N", 0.5, 0.0, 0.0685], ["N", 0.6667, 0.3333, 0.0685], ["N", 0.8333, 0.6667, 0.0685], ["N", 0.8333, 0.1667, 0.0685], ["Ga", 0.0, 0.5, 0.1099], ["Ga", 0.1667, 0.8333, 0.1099], ["Ga", 0.0, 0.0, 0.1099], ["Ga", 0.1667, 0.3333, 0.1099], ["Ga", 0.3333, 0.6667, 0.1099], ["Ga", 0.3333, 0.1667, 0.1099], ["Ga", 0.5, 0.5, 0.1099], ["Ga", 0.6667, 0.8333, 0.1099], ["Ga", 0.5, 0.0, 0.1099], ["Ga", 0.6667, 0.3333, 0.1099], ["Ga", 0.8333, 0.6667, 0.1099], ["Ga", 0.8333, 0.1667, 0.1099], ["N", 0.1667, 0.6667, 0.1234], ["N", 0.3333, 1.0, 0.1234], ["N", 0.1667, 0.1667, 0.1234], ["N", 0.3333, 0.5, 0.1234], ["N", 0.5, 0.8333, 0.1234], ["N", 0.5, 0.3333, 0.1234], ["N", 0.6667, 0.6667, 0.1234], ["N", 0.8333, 1.0, 0.1234], ["N", 0.6667, 0.1667, 0.1234], ["N", 0.8333, 0.5, 0.1234], ["N", 0.0, 0.8333, 0.1234], ["N", 1.0, 0.3333, 0.1234], ["Ga", 0.1667, 0.6667, 0.1648], ["Ga", 0.3333, 1.0, 0.1648], ["Ga", 0.1667, 0.1667, 0.1648], ["Ga", 0.3333, 0.5, 0.1648], ["Ga", 0.5, 0.8333, 0.1648], ["Ga", 0.5, 0.3333, 0.1648], ["Ga", 0.6667, 0.6667, 0.1648], ["Ga", 0.8333, 1.0, 0.1648], ["Ga", 0.6667, 0.1667, 0.1648], ["Ga", 0.8333, 0.5, 0.1648], ["Ga", 0.0, 0.8333, 0.1648], ["Ga", 1.0, 0.3333, 0.1648], ["N", 0.0, 0.5, 0.1783], ["N", 0.1667, 0.8333, 0.1783], ["N", 0.0, 0.0, 0.1783], ["N", 0.1667, 0.3333, 0.1783], ["N", 0.3333, 0.6667, 0.1783], ["N", 0.3333, 0.1667, 0.1783], ["N", 0.5, 0.5, 0.1783], ["N", 0.6667, 0.8333, 0.1783], ["N", 0.5, 0.0, 0.1783], ["N", 0.6667, 0.3333, 0.1783], ["N", 0.8333, 0.6667, 0.1783], ["N", 0.8333, 0.1667, 0.1783], ["Ga", 0.0, 0.5, 0.2197], ["Ga", 0.1667, 0.8333, 0.2197], ["Ga", 0.0, 0.0, 0.2197], ["Ga", 0.1667, 0.3333, 0.2197], ["Ga", 0.3333, 0.6667, 0.2197], ["Ga", 0.3333, 0.1667, 0.2197], ["Ga", 0.5, 0.5, 0.2197], ["Ga", 0.6667, 0.8333, 0.2197], ["Ga", 0.5, 0.0, 0.2197], ["Ga", 0.6667, 0.3333, 0.2197], ["Ga", 0.8333, 0.6667, 0.2197], ["Ga", 0.8333, 0.1667, 0.2197], ["N", 0.1667, 0.6667, 0.2333], ["N", 0.3333, 1.0, 0.2333], ["N", 0.1667, 0.1667, 0.2333], ["N", 0.3333, 0.5, 0.2333], ["N", 0.5, 0.8333, 0.2333], ["N", 0.5, 0.3333, 0.2333], ["N", 0.6667, 0.6667, 0.2333], ["N", 0.8333, 1.0, 0.2333], ["N", 0.6667, 0.1667, 0.2333], ["N", 0.8333, 0.5, 0.2333], ["N", 0.0, 0.8333, 0.2333], ["N", 1.0, 0.3333, 0.2333], ["H", 0.3333, 1.0, 0.2548], ["H", 0.1667, 0.1667, 0.2548], ["H", 0.3333, 0.5, 0.2548], ["H", 0.5, 0.8333, 0.2548], ["H", 0.6667, 0.6667, 0.2548], ["H", 0.6667, 0.1667, 0.2548], ["H", 0.8333, 0.5, 0.2548], ["H", 0.0, 0.8333, 0.2548], ["H", 1.0, 0.3333, 0.2548], ["La", 0.7369, 0.9623, 0.6648], ["O", 0.5603, 0.7783, 0.7587], ["O", 0.6928, 0.8849, 0.8049], ["O", 0.6373, 0.5122, 0.6657], ["La", 0.9436, 0.5068, 0.8877], ["O", 0.5342, 0.5213, 0.8097], ["P", 0.2945, 0.9276, 0.8027], ["P", 0.9466, 0.4177, 0.7568], ["La", 0.1624, 0.0719, 0.6621], ["O", 0.357, 0.3205, 0.6755], ["O", 0.0409, 0.0218, 0.961], ["O", 0.2422, 0.1777, 0.8303], ["O", 0.9732, 0.0035, 0.6344], ["O", 0.5575, 0.0473, 0.6327], ["O", 0.6707, 0.0524, 0.8949], ["O", 0.3758, 0.8811, 0.8731], ["P", 0.7663, 0.5297, 0.6502], ["O", 0.0401, 0.9224, 0.8724], ["O", 0.2774, 0.5609, 0.7843], ["O", 0.6697, 0.5175, 0.9195], ["O", 0.6607, 0.3633, 0.9617], ["O", 0.6337, 0.794, 0.6318], ["O", 0.0496, 0.9793, 0.7999], ["O", 0.8691, 0.2009, 0.631], ["O", 0.7948, 0.6148, 0.8127], ["O", 0.7588, 0.1884, 0.8112], ["La", 0.6052, 0.1703, 0.7707], ["O", 0.4457, 0.9575, 0.8008], ["P", 0.1936, 0.1127, 0.8013], ["O", 0.9329, 0.4272, 0.7908], ["O", 0.1728, 0.6376, 0.871], ["O", 0.3596, 0.4992, 0.7082], ["O", 0.2108, 0.4145, 0.8687], ["P", 0.0073, 0.3268, 0.6433], ["P", 0.9745, 0.859, 0.7102], ["O", 0.5689, 0.1575, 0.8625], ["La", 0.535, 0.1972, 0.6614], ["O", 0.9093, 0.3953, 0.8431], ["P", 0.4237, 0.9562, 0.7053], ["O", 0.3046, 0.1515, 0.9645], ["O", 0.1662, 0.8847, 0.9633], ["La", 0.3279, 0.8572, 0.9276], ["O", 0.1983, 0.8092, 0.7828], ["La", 0.0091, 0.1223, 0.7479], ["O", 0.6226, 0.3552, 0.7988], ["O", 0.6927, 0.5577, 0.7666], ["O", 0.2031, 0.2223, 0.7807], ["La", 0.8422, 0.8242, 0.8378], ["O", 0.8065, 0.6257, 0.963], ["O", 0.0243, 0.3421, 0.7495], ["La", 0.2859, 0.4432, 0.82], ["La", 0.459, 0.594, 0.659], ["La", 0.9481, 0.7282, 0.7695], ["O", 0.3257, 0.2893, 0.8893], ["La", 0.864, 0.0636, 0.9269], ["O", 0.3545, 0.1672, 0.6316], ["P", 0.2201, 0.3365, 0.894], ["O", 0.3316, 0.7965, 0.6998], ["O", 0.8775, 0.5367, 0.6696], ["O", 0.4551, 0.9452, 0.9631], ["O", 0.0642, 0.9249, 0.7371], ["O", 0.0513, 0.7501, 0.9083], ["La", 0.3057, 0.0791, 0.8726], ["O", 0.1981, 0.2298, 0.7161], ["P", 0.2055, 0.4858, 0.9429], ["P", 0.6534, 0.5056, 0.7979], ["O", 0.4665, 0.3627, 0.7244], ["O", 0.0776, 0.2258, 0.9046], ["P", 0.9049, 0.3159, 0.8168], ["O", 0.7398, 0.0385, 0.7612], ["O", 0.8274, 0.6566, 0.6302], ["O", 0.9256, 0.962, 0.7002], ["O", 0.6073, 0.7571, 0.6892], ["O", 0.3532, 0.0326, 0.6914], ["P", 0.6699, 0.4996, 0.9511], ["O", 0.4828, 0.1077, 0.9111], ["O", 0.6987, 0.8402, 0.8674], ["O", 0.8562, 0.6756, 0.8749], ["O", 0.8573, 0.7138, 0.7194], ["O", 0.3144, 0.6244, 0.9583], ["O", 0.8753, 0.8405, 0.9138], ["O", 0.7397, 0.3021, 0.9018], ["O", 0.5713, 0.0225, 0.6918], ["P", 0.3302, 0.7218, 0.8707], ["O", 0.0165, 0.4636, 0.6306], ["P", 0.1775, 0.0238, 0.9515], ["O", 0.1372, 0.321, 0.6312], ["La", 0.5981, 0.962, 0.8446], ["O", 0.3137, 0.658, 0.6353], ["O", 0.1655, 0.8489, 0.6332], ["P", 0.698, 0.8913, 0.7723], ["O", 0.1991, 0.0215, 0.9203], ["O", 0.5407, 0.5096, 0.9622], ["O", 0.7973, 0.343, 0.7459], ["O", 0.1495, 0.3626, 0.9635], ["O", 0.6778, 0.8359, 0.9548], ["La", 0.6108, 0.6236, 0.727], ["La", 0.6147, 0.7029, 0.9128], ["O", 0.3995, 0.7054, 0.8983], ["P", 0.6179, 0.1605, 0.8936], ["O", 0.0198, 0.2804, 0.8144], ["La", 0.1336, 0.6862, 0.6635], ["O", 0.0283, 0.5729, 0.7483], ["O", 0.0605, 0.8444, 0.6868], ["O", 0.0953, 0.5083, 0.9294], ["O", 0.2352, 0.914, 0.8315], ["O", 0.3985, 0.7034, 0.8441], ["O", 0.3062, 0.0699, 0.7894], ["O", 0.0051, 0.3221, 0.6747], ["O", 0.2901, 0.4514, 0.9202], ["La", 0.3051, 0.7017, 0.7529], ["O", 0.8152, 0.8628, 0.7624], ["P", 0.3426, 0.3483, 0.7071], ["P", 0.9609, 0.8012, 0.894], ["O", 0.8422, 0.1711, 0.9615], ["O", 0.7065, 0.3904, 0.6311], ["O", 0.4388, 0.9779, 0.7376]]}, "structure_after_r2scan": {"lattice_angstrom": [[9.567, 5.524, 0.0], [-9.567, 5.524, 0.0], [0.0, 0.0, 47.28]], "sites_fractional": [["Ga", 0.0023, 0.5004, 0.5892], ["Ga", 0.1678, 0.8392, 0.5953], ["Ga", 0.9936, 0.9993, 0.5969], ["Ga", 0.1642, 0.3315, 0.5919], ["Ga", 0.3292, 0.673, 0.5966], ["Ga", 0.3366, 0.1646, 0.5951], ["Ga", 0.5021, 0.5022, 0.586], ["Ga", 0.6582, 0.8284, 0.595], ["Ga", 0.5062, 0.0037, 0.5953], ["Ga", 0.6735, 0.3416, 0.5913], ["Ga", 0.8378, 0.6701, 0.5919], ["Ga", 0.8342, 0.1709, 0.5943], ["N", 0.1668, 0.6716, 0.5797], ["N", 0.3381, 0.0012, 0.5804], ["N", 0.1675, 0.165, 0.5813], ["N", 0.3334, 0.5031, 0.581], ["N", 0.4962, 0.833, 0.5804], ["N", 0.501, 0.334, 0.5795], ["N", 0.6696, 0.6686, 0.579], ["N", 0.8271, 0.9996, 0.5816], ["N", 0.6715, 0.174, 0.5798], ["N", 0.8376, 0.5049, 0.5779], ["N", 0.0005, 0.839, 0.5803], ["N", 0.9997, 0.331, 0.5779], ["Ga", 0.168, 0.6691, 0.5388], ["Ga", 0.3342, 0.9994, 0.5394], ["Ga", 0.1664, 0.165, 0.5396], ["Ga", 0.3314, 0.5012, 0.5383], ["Ga", 0.4992, 0.8336, 0.5395], ["Ga", 0.4993, 0.331, 0.5378], ["Ga", 0.6692, 0.6694, 0.5377], ["Ga", 0.8328, 0.0001, 0.5398], ["Ga", 0.6674, 0.1666, 0.5388], ["Ga", 0.8339, 0.5009, 0.5374], ["Ga", 0.0013, 0.8352, 0.5392], ["Ga", 0.9989, 0.3319, 0.5375], ["N", 0.0, 0.5, 0.525], ["N", 0.1667, 0.8333, 0.525], ["N", 0.0, 0.0, 0.525], ["N", 0.1667, 0.3333, 0.525], ["N", 0.3333, 0.6667, 0.525], ["N", 0.3333, 0.1667, 0.525], ["N", 0.5, 0.5, 0.525], ["N", 0.6667, 0.8333, 0.525], ["N", 0.5, 0.0, 0.525], ["N", 0.6667, 0.3333, 0.525], ["N", 0.8333, 0.6667, 0.525], ["N", 0.8333, 0.1667, 0.525], ["Ga", 0.0, 0.5, 0.4836], ["Ga", 0.1667, 0.8333, 0.4836], ["Ga", 0.0, 0.0, 0.4836], ["Ga", 0.1667, 0.3333, 0.4836], ["Ga", 0.3333, 0.6667, 0.4836], ["Ga", 0.3333, 0.1667, 0.4836], ["Ga", 0.5, 0.5, 0.4836], ["Ga", 0.6667, 0.8333, 0.4836], ["Ga", 0.5, 0.0, 0.4836], ["Ga", 0.6667, 0.3333, 0.4836], ["Ga", 0.8333, 0.6667, 0.4836], ["Ga", 0.8333, 0.1667, 0.4836], ["N", 0.1667, 0.6667, 0.47], ["N", 0.3333, 1.0, 0.47], ["N", 0.1667, 0.1667, 0.47], ["N", 0.3333, 0.5, 0.47], ["N", 0.5, 0.8333, 0.47], ["N", 0.5, 0.3333, 0.47], ["N", 0.6667, 0.6667, 0.47], ["N", 0.8333, 1.0, 0.47], ["N", 0.6667, 0.1667, 0.47], ["N", 0.8333, 0.5, 0.47], ["N", 0.0, 0.8333, 0.47], ["N", 1.0, 0.3333, 0.47], ["Ga", 0.1667, 0.6667, 0.4286], ["Ga", 0.3333, 1.0, 0.4286], ["Ga", 0.1667, 0.1667, 0.4286], ["Ga", 0.3333, 0.5, 0.4286], ["Ga", 0.5, 0.8333, 0.4286], ["Ga", 0.5, 0.3333, 0.4286], ["Ga", 0.6667, 0.6667, 0.4286], ["Ga", 0.8333, 1.0, 0.4286], ["Ga", 0.6667, 0.1667, 0.4286], ["Ga", 0.8333, 0.5, 0.4286], ["Ga", 0.0, 0.8333, 0.4286], ["Ga", 1.0, 0.3333, 0.4286], ["N", 0.0, 0.5, 0.4151], ["N", 0.1667, 0.8333, 0.4151], ["N", 0.0, 0.0, 0.4151], ["N", 0.1667, 0.3333, 0.4151], ["N", 0.3333, 0.6667, 0.4151], ["N", 0.3333, 0.1667, 0.4151], ["N", 0.5, 0.5, 0.4151], ["N", 0.6667, 0.8333, 0.4151], ["N", 0.5, 0.0, 0.4151], ["N", 0.6667, 0.3333, 0.4151], ["N", 0.8333, 0.6667, 0.4151], ["N", 0.8333, 0.1667, 0.4151], ["Ga", 0.0, 0.5, 0.3737], ["Ga", 0.1667, 0.8333, 0.3737], ["Ga", 0.0, 0.0, 0.3737], ["Ga", 0.1667, 0.3333, 0.3737], ["Ga", 0.3333, 0.6667, 0.3737], ["Ga", 0.3333, 0.1667, 0.3737], ["Ga", 0.5, 0.5, 0.3737], ["Ga", 0.6667, 0.8333, 0.3737], ["Ga", 0.5, 0.0, 0.3737], ["Ga", 0.6667, 0.3333, 0.3737], ["Ga", 0.8333, 0.6667, 0.3737], ["Ga", 0.8333, 0.1667, 0.3737], ["N", 0.1667, 0.6667, 0.3602], ["N", 0.3333, 1.0, 0.3602], ["N", 0.1667, 0.1667, 0.3602], ["N", 0.3333, 0.5, 0.3602], ["N", 0.5, 0.8333, 0.3602], ["N", 0.5, 0.3333, 0.3602], ["N", 0.6667, 0.6667, 0.3602], ["N", 0.8333, 1.0, 0.3602], ["N", 0.6667, 0.1667, 0.3602], ["N", 0.8333, 0.5, 0.3602], ["N", 0.0, 0.8333, 0.3602], ["N", 1.0, 0.3333, 0.3602], ["H", 0.3333, 1.0, 0.3386], ["H", 0.1667, 0.1667, 0.3386], ["H", 0.3333, 0.5, 0.3386], ["H", 0.5, 0.8333, 0.3386], ["H", 0.6667, 0.6667, 0.3386], ["H", 0.6667, 0.1667, 0.3386], ["H", 0.8333, 0.5, 0.3386], ["H", 0.0, 0.8333, 0.3386], ["H", 1.0, 0.3333, 0.3386], ["Ga", 0.9999, 0.4983, 0.0068], ["Ga", 0.1716, 0.8397, 0.0011], ["Ga", 0.0025, 0.0022, 0.0007], ["Ga", 0.1688, 0.3379, 0.0014], ["Ga", 0.3447, 0.69, 0.9935], ["Ga", 0.3331, 0.1674, 0.0022], ["Ga", 0.5025, 0.5028, 0.0005], ["Ga", 0.6718, 0.8322, 0.9947], ["Ga", 0.4919, 0.9851, 0.9999], ["Ga", 0.6631, 0.3284, 0.0004], ["Ga", 0.8325, 0.664, 0.0006], ["Ga", 0.8309, 0.1634, 0.9985], ["N", 0.1687, 0.6684, 0.0118], ["N", 0.3347, 0.0025, 0.0152], ["N", 0.1665, 0.1701, 0.0144], ["N", 0.3366, 0.5068, 0.012], ["N", 0.5117, 0.8301, 0.014], ["N", 0.4992, 0.3336, 0.0141], ["N", 0.6698, 0.6686, 0.0133], ["N", 0.8349, 0.9979, 0.0125], ["N", 0.66, 0.1599, 0.012], ["N", 0.8321, 0.4958, 0.0144], ["N", 0.9987, 0.8318, 0.0135], ["N", 0.9978, 0.331, 0.0144], ["Ga", 0.17, 0.6687, 0.0548], ["Ga", 0.3345, 0.0008, 0.0555], ["Ga", 0.1663, 0.1669, 0.0553], ["Ga", 0.3349, 0.5025, 0.0536], ["Ga", 0.502, 0.8316, 0.0543], ["Ga", 0.4997, 0.3337, 0.0551], ["Ga", 0.6668, 0.6687, 0.0542], ["Ga", 0.832, 0.998, 0.0538], ["Ga", 0.6651, 0.1647, 0.054], ["Ga", 0.8317, 0.4997, 0.0558], ["Ga", 0.9993, 0.8332, 0.0548], ["Ga", 0.9992, 0.3309, 0.0557], ["N", 0.0, 0.5, 0.0685], ["N", 0.1667, 0.8333, 0.0685], ["N", 0.0, 0.0, 0.0685], ["N", 0.1667, 0.3333, 0.0685], ["N", 0.3333, 0.6667, 0.0685], ["N", 0.3333, 0.1667, 0.0685], ["N", 0.5, 0.5, 0.0685], ["N", 0.6667, 0.8333, 0.0685], ["N", 0.5, 0.0, 0.0685], ["N", 0.6667, 0.3333, 0.0685], ["N", 0.8333, 0.6667, 0.0685], ["N", 0.8333, 0.1667, 0.0685], ["Ga", 0.0, 0.5, 0.1099], ["Ga", 0.1667, 0.8333, 0.1099], ["Ga", 0.0, 0.0, 0.1099], ["Ga", 0.1667, 0.3333, 0.1099], ["Ga", 0.3333, 0.6667, 0.1099], ["Ga", 0.3333, 0.1667, 0.1099], ["Ga", 0.5, 0.5, 0.1099], ["Ga", 0.6667, 0.8333, 0.1099], ["Ga", 0.5, 0.0, 0.1099], ["Ga", 0.6667, 0.3333, 0.1099], ["Ga", 0.8333, 0.6667, 0.1099], ["Ga", 0.8333, 0.1667, 0.1099], ["N", 0.1667, 0.6667, 0.1234], ["N", 0.3333, 1.0, 0.1234], ["N", 0.1667, 0.1667, 0.1234], ["N", 0.3333, 0.5, 0.1234], ["N", 0.5, 0.8333, 0.1234], ["N", 0.5, 0.3333, 0.1234], ["N", 0.6667, 0.6667, 0.1234], ["N", 0.8333, 1.0, 0.1234], ["N", 0.6667, 0.1667, 0.1234], ["N", 0.8333, 0.5, 0.1234], ["N", 0.0, 0.8333, 0.1234], ["N", 1.0, 0.3333, 0.1234], ["Ga", 0.1667, 0.6667, 0.1648], ["Ga", 0.3333, 1.0, 0.1648], ["Ga", 0.1667, 0.1667, 0.1648], ["Ga", 0.3333, 0.5, 0.1648], ["Ga", 0.5, 0.8333, 0.1648], ["Ga", 0.5, 0.3333, 0.1648], ["Ga", 0.6667, 0.6667, 0.1648], ["Ga", 0.8333, 1.0, 0.1648], ["Ga", 0.6667, 0.1667, 0.1648], ["Ga", 0.8333, 0.5, 0.1648], ["Ga", 0.0, 0.8333, 0.1648], ["Ga", 1.0, 0.3333, 0.1648], ["N", 0.0, 0.5, 0.1783], ["N", 0.1667, 0.8333, 0.1783], ["N", 0.0, 0.0, 0.1783], ["N", 0.1667, 0.3333, 0.1783], ["N", 0.3333, 0.6667, 0.1783], ["N", 0.3333, 0.1667, 0.1783], ["N", 0.5, 0.5, 0.1783], ["N", 0.6667, 0.8333, 0.1783], ["N", 0.5, 0.0, 0.1783], ["N", 0.6667, 0.3333, 0.1783], ["N", 0.8333, 0.6667, 0.1783], ["N", 0.8333, 0.1667, 0.1783], ["Ga", 0.0, 0.5, 0.2197], ["Ga", 0.1667, 0.8333, 0.2197], ["Ga", 0.0, 0.0, 0.2197], ["Ga", 0.1667, 0.3333, 0.2197], ["Ga", 0.3333, 0.6667, 0.2197], ["Ga", 0.3333, 0.1667, 0.2197], ["Ga", 0.5, 0.5, 0.2197], ["Ga", 0.6667, 0.8333, 0.2197], ["Ga", 0.5, 0.0, 0.2197], ["Ga", 0.6667, 0.3333, 0.2197], ["Ga", 0.8333, 0.6667, 0.2197], ["Ga", 0.8333, 0.1667, 0.2197], ["N", 0.1667, 0.6667, 0.2333], ["N", 0.3333, 1.0, 0.2333], ["N", 0.1667, 0.1667, 0.2333], ["N", 0.3333, 0.5, 0.2333], ["N", 0.5, 0.8333, 0.2333], ["N", 0.5, 0.3333, 0.2333], ["N", 0.6667, 0.6667, 0.2333], ["N", 0.8333, 1.0, 0.2333], ["N", 0.6667, 0.1667, 0.2333], ["N", 0.8333, 0.5, 0.2333], ["N", 0.0, 0.8333, 0.2333], ["N", 1.0, 0.3333, 0.2333], ["H", 0.3333, 1.0, 0.2548], ["H", 0.1667, 0.1667, 0.2548], ["H", 0.3333, 0.5, 0.2548], ["H", 0.5, 0.8333, 0.2548], ["H", 0.6667, 0.6667, 0.2548], ["H", 0.6667, 0.1667, 0.2548], ["H", 0.8333, 0.5, 0.2548], ["H", 0.0, 0.8333, 0.2548], ["H", 1.0, 0.3333, 0.2548], ["La", 0.7297, 0.9356, 0.6665], ["O", 0.5476, 0.7436, 0.7597], ["O", 0.6753, 0.849, 0.8065], ["O", 0.6091, 0.5082, 0.6592], ["La", 0.9219, 0.4673, 0.8866], ["O", 0.5304, 0.498, 0.8084], ["P", 0.2836, 0.8905, 0.8023], ["P", 0.9202, 0.38, 0.7556], ["La", 0.1639, 0.0627, 0.6632], ["O", 0.3122, 0.3245, 0.6761], ["O", 0.0387, 0.016, 0.9607], ["O", 0.2444, 0.1481, 0.8314], ["O", 0.977, 0.0042, 0.635], ["O", 0.5651, 0.0374, 0.6318], ["O", 0.6585, 0.0043, 0.8964], ["O", 0.3496, 0.8457, 0.8744], ["P", 0.7444, 0.5171, 0.6493], ["O", 0.032, 0.8899, 0.8723], ["O", 0.2542, 0.5239, 0.7835], ["O", 0.6647, 0.5008, 0.9193], ["O", 0.6562, 0.3533, 0.9619], ["O", 0.621, 0.7776, 0.6319], ["O", 0.0485, 0.9627, 0.7995], ["O", 0.8754, 0.2143, 0.6346], ["O", 0.7888, 0.5843, 0.812], ["O", 0.7372, 0.1469, 0.8135], ["La", 0.5899, 0.134, 0.7718], ["O", 0.4352, 0.9212, 0.8017], ["P", 0.1979, 0.0886, 0.802], ["O", 0.9019, 0.3779, 0.7897], ["O", 0.1532, 0.5994, 0.8723], ["O", 0.336, 0.4914, 0.7142], ["O", 0.2141, 0.3884, 0.8671], ["P", 0.0135, 0.3519, 0.643], ["P", 0.9669, 0.8477, 0.7115], ["O", 0.5533, 0.1175, 0.8671], ["La", 0.5446, 0.1786, 0.6616], ["O", 0.9099, 0.3542, 0.8424], ["P", 0.4125, 0.9317, 0.7044], ["O", 0.3013, 0.1349, 0.9638], ["O", 0.1518, 0.8688, 0.963], ["La", 0.2904, 0.8067, 0.9274], ["O", 0.1912, 0.7773, 0.7812], ["La", 0.0012, 0.1009, 0.7551], ["O", 0.6103, 0.3242, 0.799], ["O", 0.6873, 0.5253, 0.7658], ["O", 0.2168, 0.2055, 0.7822], ["La", 0.8307, 0.7901, 0.8374], ["O", 0.8033, 0.6154, 0.9628], ["O", 0.9998, 0.3077, 0.7473], ["La", 0.2836, 0.4176, 0.8184], ["La", 0.425, 0.5822, 0.6614], ["La", 0.9422, 0.7025, 0.769], ["O", 0.3178, 0.2574, 0.8901], ["La", 0.8617, 0.0486, 0.9277], ["O", 0.3607, 0.1649, 0.6331], ["P", 0.215, 0.309, 0.8928], ["O", 0.3163, 0.7744, 0.697], ["O", 0.8353, 0.5112, 0.6722], ["O", 0.3881, 0.8589, 0.9714], ["O", 0.0563, 0.9097, 0.7384], ["O", 0.0389, 0.7194, 0.9094], ["La", 0.2967, 0.0478, 0.8724], ["O", 0.1817, 0.2163, 0.7198], ["P", 0.1971, 0.4589, 0.9415], ["P", 0.6467, 0.476, 0.7971], ["O", 0.4509, 0.3515, 0.7205], ["O", 0.069, 0.2027, 0.9028], ["P", 0.8879, 0.2717, 0.8154], ["O", 0.7239, 0.0044, 0.7632], ["O", 0.8346, 0.647, 0.6305], ["O", 0.9143, 0.947, 0.7017], ["O", 0.5947, 0.7384, 0.6905], ["O", 0.3521, 0.0193, 0.691], ["P", 0.6664, 0.4894, 0.9509], ["O", 0.476, 0.0551, 0.9168], ["O", 0.6823, 0.7987, 0.8671], ["O", 0.8475, 0.6448, 0.8752], ["O", 0.852, 0.6997, 0.7198], ["O", 0.3059, 0.5995, 0.9558], ["O", 0.8674, 0.8155, 0.9136], ["O", 0.7322, 0.2536, 0.9052], ["O", 0.5612, 0.9964, 0.6911], ["P", 0.3099, 0.6886, 0.8709], ["O", 0.0034, 0.4743, 0.6279], ["P", 0.1712, 0.0099, 0.9509], ["O", 0.1388, 0.3406, 0.6306], ["La", 0.5809, 0.9253, 0.8452], ["O", 0.3014, 0.6566, 0.6346], ["O", 0.16, 0.8466, 0.6334], ["P", 0.6832, 0.8571, 0.7739], ["O", 0.1882, 0.0008, 0.9198], ["O", 0.5388, 0.5029, 0.9618], ["O", 0.7719, 0.3063, 0.7441], ["O", 0.1448, 0.3389, 0.9628], ["O", 0.6763, 0.831, 0.9558], ["La", 0.6047, 0.5998, 0.727], ["La", 0.6071, 0.6891, 0.9125], ["O", 0.384, 0.6753, 0.898], ["P", 0.6056, 0.1128, 0.8976], ["O", 0.9969, 0.2297, 0.8092], ["La", 0.1066, 0.6711, 0.6636], ["O", 0.0041, 0.5372, 0.7486], ["O", 0.0542, 0.8362, 0.6876], ["O", 0.0844, 0.4797, 0.9285], ["O", 0.2197, 0.8757, 0.8307], ["O", 0.3784, 0.6746, 0.844], ["O", 0.3029, 0.0382, 0.7896], ["O", 0.0375, 0.3916, 0.6735], ["O", 0.2815, 0.4235, 0.9191], ["La", 0.2888, 0.6562, 0.7499], ["O", 0.804, 0.8318, 0.7652], ["P", 0.3156, 0.3403, 0.7088], ["P", 0.9509, 0.7717, 0.8942], ["O", 0.8348, 0.1607, 0.9613], ["O", 0.6929, 0.3796, 0.6301], ["O", 0.4247, 0.9443, 0.7367]]}, "definitions": "The barrier for holes is the channel's valence edge less the insulator's, and that for electrons is the insulator's conduction edge less the channel's. By our own rule, the glass's valence edge passes over one filled level for every 20 anions, which in oxides usually puts it 0.2 to 0.7 eV under the highest, and with nitrogen can put it further. Its conduction edge passes over up to as many empty levels that are spread over fewer than ten atoms.", "run_times": ["r²SCAN and HSE06 on the channel's crystal (4 atoms): 11 s on 16 vCPUs (Intel Xeon).", "melt, quench and vibrations of the glass with PET-MAD, 6 runs (102 atoms): 2,076 to 2,611 s each on 4 vCPUs (AMD EPYC).", "r²SCAN relaxation of the glass in the DFT code, 6 runs (102 atoms): 250 to 768 s each on 16 vCPUs (AMD EPYC, Intel Xeon).", "levels of the glass in the DFT code, once with HSE06 and twice with dielectric-dependent PBE0, 6 runs (102 atoms): 249 to 305 s each on 16 vCPUs (AMD EPYC).", "melt and quench of the insulator on the channel with PET-MAD, 10 runs (285 atoms): 824 to 2,531 s each on 16 vCPUs (AMD EPYC, Intel Xeon).", "r²SCAN relaxation of the stack in the DFT code, 10 runs (375 atoms): 431 to 1,050 s each on 16 vCPUs (AMD EPYC, Intel Xeon)."]}